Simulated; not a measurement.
{"formula": "ZrTiTe4", "space_group": "C2/m", "property": "band gap", "method": {"name": "HSE06, without phonons or spin–orbit coupling, but for the values that name the coupling", "program": "dft", "known_error": "In our tests HSE06 closed several narrow gaps, of up to 0.3 eV, and an optical one of 0.75 eV. A zero can also be false where the real crystal has a lower symmetry."}, "notes": ["The calculation keeps the crystal's symmetry, so it could miss a gap that needs orbitals or charges to order, or atoms to pair."], "structure": {"cell": {"a": 14.926, "b": 3.884, "c": 6.754, "beta": 116.72}, "sites": [["Zr", "2a", 0, 0, 0], ["Ti", "2d", 0, 0.5, 0.5], ["Te", "4i", 0.1282, 0, 0.7842], ["Te", "4i", 0.3683, 0, 0.6917]], "relaxed_in": "r²SCAN+rVV10", "starting_structure": "a calculated one from the Alexandria database"}, "values": {"band_gap_eV": 0.0, "band_gap_with_spin_orbit_eV": 0.0}, "ground_state": {"method": "r²SCAN+rVV10", "program": "dft", "energy_above_hull_meV_per_atom": 15, "band_gap_eV": 0.0, "band_gap_with_spin_orbit_eV": 0.0, "magnetic_order": "none"}, "notes_on_the_results": {"notes": ["When HSE06 is made self-consistent with spin–orbit coupling, there is still no gap."]}, "run_times": {"this_property": ["HSE06 single point with band energies (6 atoms, 80 k-points, bands at 10 k-points): 19 s on 16 vCPUs (AMD EPYC).", "HSE06 single point (6 atoms, 80 k-points): 14 s on 16 vCPUs (AMD EPYC).", "r²SCAN+SOC single point with band energies (6 atoms, 160 k-points, with a search for the band edges over many further k-points): 15 s on 16 vCPUs (AMD EPYC).", "HSE06+SOC single point with band energies (6 atoms, 80 k-points, bands at 2 k-points): 2.8 min on 16 vCPUs (AMD EPYC).", "r²SCAN single point, 2 runs (6 atoms): 7 s (48 k-points) and 20 s (512 k-points) on 4 vCPUs (AMD EPYC).", "r²SCAN single point with band energies (6 atoms, 240 k-points, bands at 372 k-points): 11 s on 16 vCPUs (AMD EPYC).", "Together these used 62 vCPU-minutes."]}}